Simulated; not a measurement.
{"formula": "ZrNbMo14", "space_group": "Cmmm", "property": "electric field gradients and quadrupole couplings", "method": {"name": "r²SCAN", "program": "dft", "known_error": "In our tests on 74 crystals, 83 quadrupole couplings of various elements lay typically 10% from the measured ones, and within 25% four times in five, though small ones can be far off."}, "caution": "Some of these results are doubtful; see the notes after them.", "values": {"sites": null}, "structure": {"cell": {"a": 6.349, "b": 8.993, "c": 9.015}, "sites": [["Zr", "2a", 0, 0, 0], ["Nb", "2b", 0.5, 0, 0], ["Mo", "2c", 0.5, 0, 0.5], ["Mo", "2d", 0, 0, 0.5], ["Mo", "4e", 0.25, 0.25, 0], ["Mo", "4f", 0.25, 0.25, 0.5], ["Mo", "8n", 0, 0.2504, 0.2534], ["Mo", "8o", 0.2519, 0, 0.2589]], "relaxed_in": "r²SCAN", "starting_structure": "a calculated one from the Alexandria database"}, "ground_state": {"method": "r²SCAN", "program": "dft", "energy_above_hull_meV_per_atom": 26, "magnetic_order": "none"}, "notes_on_the_results": {"notes": ["The gradients are for atoms at rest. Vzz is the tensor's principal value of largest size, in 10²¹ V/m², and η its asymmetry. C_Q is the size of eQVzz/h, for ⁹³Nb, which has spin 9/2 and Q = −320 mb (Stone, IAEA, INDC(NDS)-0833, 2021). A site's number counts its element's sites in the structure's order. None is given as a value, since a gradient at Nb didn't settle.", "The gradient at Nb didn't settle, since its Vzz of about +0.12 changes by 0.20 on a coarser mesh of k-points.", "Vzz at other sites: Zr +0.26, Mo1 +0.60, Mo2 −0.25, Mo3 +4.89, Mo4 +0.89 (with η = 0.92, so of unsure sign), Mo5 +0.76, Mo6 +2.38. Vzz at Zr and Mo1 is unsure, since it changes much with the k-points.", "At another element's site that isn't called unsure, a coarser mesh of k-points may change the gradient by up to a quarter, or by 0.04 × 10²¹ V/m² where it is small."]}, "run_times": {"this_property": ["r²SCAN single point with electric field gradients, 2 runs (16 atoms): 14 s (400 k-points) and 17 s (768 k-points) on 16 vCPUs (AMD EPYC)."]}}